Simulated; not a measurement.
{"property": "core-level binding energies and their shifts (XPS)", "surface": "bare β-Ga₂O₃(010)", "species": "GaEt3 (triethylgallium), after a reaction on the surface. It is split into C4H10Ga (bonded to the surface's O) and C2H5 (bonded to the surface's Ga). Within the adsorbate 1 Ga–C bond opened. Within the slab 1 Ga–O bond opened.", "structure_from": "r²SCAN+rVV10 in our DFT code relaxed it, after a search with a learned potential. That search was for the whole adsorbate and met this product on the way, so other products may lie lower, and the barrier to it wasn't calculated. In that functional it lies at -3.91 eV from the clean slab and the free adsorbate.", "series": ["Core levels of the products of the adsorption of compounds of Ga on bare β-Ga₂O₃(010), changing the ligands", "Core levels of the products of the adsorption of the compounds MEt3 on bare β-Ga₂O₃(010), changing the central atom M", "Core levels of the products of the adsorption of GaEt3 on bare oxides, changing the oxide", "Core levels of the products of the adsorption of GaEt3 on β-Ga₂O₃(010), changing how the surface is ended"], "slab": "The slab was cut from the bulk crystal, with 6 planes, of which the lowest 2 are held. Its back is bare and relaxed. Here its cell has 49 Ga, 72 O, 6 C and 15 H in all, on 1.37 nm², which makes 0.73 of the added species per nm². The clean face is metastable, as a rearranged form of a slab of 120 atoms lies about 1.2 eV lower in r²SCAN+rVV10.", "definition": "A binding energy is the energy that takes one electron out of that atom's core shell, with the other electrons relaxed and the nuclei held, as in the main line of an X-ray photoelectron spectrum (XPS). It counts from the clean face's vacuum level, with the substrate's own lines held where they are on the clean face, as spectra are aligned in practice. A measured spectrum counts from the sample's Fermi level, and so lies several eV lower, so it's the distances between the lines here, the substrate's included, that compare with one. A shift is this line less the other, so that a positive one is a higher binding energy. Its initial-state part is the change in the depth of the shell's Kohn–Sham level without a hole, and its final-state part is the rest, which is negative where the hole is better screened. Satellites, multiplets and vibrations are left out.", "method": "Plane-wave PAW DFT in VASP 6.6.1, in r²SCAN, HSE06 and PBEsol, all on that one structure, with a cutoff of 450 eV, real-space projectors, Gaussian smearing of 0.05 eV, the Γ point, and the Coulomb kernel cut off across the vacuum. The PAW files are Ga_d, O, C and H. Each energy is the difference of two self-consistent total energies, with and without the hole (ΔSCF). The hole is spherical and has no spin, and the rest of the core is frozen. The runs have no spin. The electron leaves the slab. Our own classical correction turns the thin slab, with a hole in every cell, into a thick solid with one hole. It treats the hole as a charge in a layered dielectric (after Komsa and Pasquarello, Phys. Rev. Lett. 110, 095505, 2013), whose permittivity is the slab's own answer to a field in r²SCAN. With a hole the bands' fillings are held, with few or no empty bands, so VASP's warnings of too few bands and of their order are expected. The energy is minimised until a step gains under 3 meV, or for at most 16 steps (twice, if those still gain over 30), in PBEsol from the ground state's orbitals, and then in each other functional from the last one's. That aims at the state which grows out of the ground state, though where the hole pulls an empty level down, electrons can drift into it. Charges are Bader's, from critic2, and count the hole's own. They're only a rough guide to a shift, since a hole makes its atom's basin swell, and the border between two atoms of one element moves easily. So a species' gain of Bader electrons overstates what the hole draws from the slab, most of all where its atom is bonded to the surface. A bond here is a distance within about 0.4 Å of the sum of two covalent radii.", "scale": "The calculation gives only differences, so each functional is made to match one measured line of each element, which no shift depends on: Ga 2p3/2 at 1116.4 eV from the Fermi level in gallium (as given by the X-Ray Data Booklet), with HSE06 made to match r²SCAN on GaMe3 gas instead; C 1s at 290.84 eV in CH4 gas (as given by Wang and Chong, 2025); O 1s at 539.9 eV in H2O gas (as given by Ozaki et al., 2016). ", "known_errors": "Our lab check was on OH, water and small molecules on oxides, half of them on TiO₂. r²SCAN missed 14 measured shifts between two lines of one element in one sample by 0.30 eV on average, or 11% of their mean size (HSE06 by 0.31 eV and PBEsol by 0.29 eV), and by 1.1 at most, and had the right sign in 14 of the 14 of 0.2 eV or more. It missed 4 distances between lines of unlike elements by 0.34 eV on average, or 0.16% (HSE06 by 0.26 eV and PBEsol by 0.53 eV), and by 0.5 at most. That met our own marks. It had no case like this one, with such a species on this sort of substrate, so these values' errors may be larger. The scale of Ga is set in a metallic crystal, and carries over to other materials less well. On such scales r²SCAN's binding energies of gases were off from measurements by -0.1 to +0.1 eV for Sn, -1.2 to -0.3 eV for Ti, -1.1 to -0.3 eV for Cr, +0.3 to +0.4 eV for Fe and +0.2 to +0.9 eV for Co (at most 0.3%), and no other element was tested. A distance between such a line and another element's has that error too, and shifts between like compounds should be surer. On the molecules by which we chose the PAW files, r²SCAN's shifts differed on average from those of all-electron PySCF, whose whole core relaxes, by 0.04 eV for Ga (2%; 4 molecules; 0.29 eV in the final-state part alone), 0.05 eV for C (1%; 10 molecules; 0.03 eV in the final-state part alone) and 0.03 eV for O (2%; 8 molecules; 0.05 eV in the final-state part alone). In tests on a few insulators and semiconductors, a line moved by 0.03 eV on average and 0.16 at most with the holes twice as far apart, at the same coverage (21 holes, in PBEsol); by 0.03 eV on average and 0.10 at most with a thicker slab (9 holes, in PBEsol); by 0.01 eV on average and 0.08 at most with a finer k-mesh (15 holes, in PBEsol); by 0.03 eV on average and 0.13 at most with a cutoff of 600 eV and exact projectors (9 holes, in r²SCAN). Between our thin slabs of one compound, the distance of the substrate's own lines from each other varies by up to about 0.4 eV (0.7 in SrTiO₃). No shift of a surface species from a free molecule was checked against measurements, and such a one also has the error of the face's vacuum level. The lines are for this coverage, and include the field of the species in the other cells. In three PBEsol tests outside metals, a quarter of the coverage moved a line by 0.14 to 0.37 eV, or 14 to 27% of the species' change to the vacuum level. A line also depends on its structure: bonds 0.02 Å shorter moved one molecule's Hf 4f by 0.22 eV.", "substrate": {"about": "Its own lines are of a hole on one atom near the clean slab's middle, which is only 4 Å under its outermost atoms, moved by their initial-state shifts to the mean of that element's atoms there.", "binding_energy_eV": {"Ga 2p3/2": {"r²SCAN": 1123.11, "HSE06": 1123.21, "PBEsol": 1122.89}, "O 1s": {"r²SCAN": 536.34, "HSE06": 536.29, "PBEsol": 536.42}}, "standard_deviation_of_those_atoms'_levels_in_r²SCAN_eV": {"Ga": 0.11, "O": 0.21}, "electronic_permittivity_in_the_slab's_middle_in_r²SCAN": 4.0, "change_of_the_vacuum_level_from_the_clean_face's_in_r²SCAN_eV": -0.73}, "lines": [{"line": "Ga 2p3/2", "atom": "Ga1", "which_is": "Ga in C4H10Ga, bonded to 2 C, and to 2 O of the surface", "atoms_like_it_with_itself": 1, "bond_lengths_ang": {"C": [1.96, 1.98], "surface O": [1.92, 1.98]}, "height_over_the_clean_face's_outermost_heavy_atom_ang": 1.5, "binding_energy_eV": {"r²SCAN": 1122.88, "HSE06": 1122.91, "PBEsol": 1122.73}, "shifts": [{"from": "the substrate's own line", "eV": {"r²SCAN": -0.23, "HSE06": -0.31, "PBEsol": -0.16}, "initial-state_part_in_r²SCAN_eV": 0.14, "final-state_part_in_r²SCAN_eV": -0.37}, {"from": "free GaEt3's Ga bonded to 3 C", "eV": {"r²SCAN": 0.12, "HSE06": 0.14, "PBEsol": 0.07}, "initial-state_part_in_r²SCAN_eV": 1.07, "final-state_part_in_r²SCAN_eV": -0.95}], "in_r²SCAN": {"bader_charge_without_and_with_the_hole_e": [1.47, 1.77], "species'_gain_of_bader_electrons_with_the_hole": 0.26, "correction_for_the_hole's_images_already_included_eV": 2.43}}, {"line": "C 1s", "atom": "C2", "which_is": "C in C2H5, bonded to 2 H and C, and to Ga of the surface", "atoms_like_it_with_itself": 1, "bond_lengths_ang": {"H": [1.09, 1.09], "C": [1.53], "surface Ga": [1.96]}, "height_over_the_clean_face's_outermost_heavy_atom_ang": 1.7, "binding_energy_eV": {"r²SCAN": 289.39, "HSE06": 289.39, "PBEsol": 289.5}, "shifts": [{"from": "free GaEt3's C bonded to 2 H, C and Ga", "eV": {"r²SCAN": -0.1, "HSE06": -0.12, "PBEsol": -0.11}, "initial-state_part_in_r²SCAN_eV": 1.03, "final-state_part_in_r²SCAN_eV": -1.13}], "in_r²SCAN": {"bader_charge_without_and_with_the_hole_e": [-0.39, -1.19], "species'_gain_of_bader_electrons_with_the_hole": 0.4, "correction_for_the_hole's_images_already_included_eV": 2.43}}, {"line": "C 1s", "atom": "C3", "which_is": "C in C4H10Ga, bonded to 2 H, C and Ga", "atoms_like_it_with_itself": 1, "bond_lengths_ang": {"H": [1.09, 1.1], "C": [1.53], "Ga": [1.96]}, "height_over_the_clean_face's_outermost_heavy_atom_ang": 2.6, "binding_energy_eV": {"r²SCAN": 289.6, "HSE06": 289.62, "PBEsol": 289.7}, "shifts": [{"from": "free GaEt3's C bonded to 2 H, C and Ga", "eV": {"r²SCAN": 0.12, "HSE06": 0.1, "PBEsol": 0.09}, "initial-state_part_in_r²SCAN_eV": 1.14, "final-state_part_in_r²SCAN_eV": -1.02}], "in_r²SCAN": {"bader_charge_without_and_with_the_hole_e": [-0.39, -1.19], "species'_gain_of_bader_electrons_with_the_hole": 0.16, "correction_for_the_hole's_images_already_included_eV": 2.56}}, {"line": "C 1s", "atom": "C4", "which_is": "C in C4H10Ga, bonded to 2 H, C and Ga", "atoms_like_it_with_itself": 1, "bond_lengths_ang": {"H": [1.1, 1.11], "C": [1.53], "Ga": [1.98]}, "height_over_the_clean_face's_outermost_heavy_atom_ang": 1.8, "binding_energy_eV": {"r²SCAN": 290.18, "HSE06": 290.24, "PBEsol": 290.24}, "shifts": [{"from": "free GaEt3's C bonded to 2 H, C and Ga", "eV": {"r²SCAN": 0.7, "HSE06": 0.72, "PBEsol": 0.64}, "initial-state_part_in_r²SCAN_eV": 2.0, "final-state_part_in_r²SCAN_eV": -1.3}], "in_r²SCAN": {"bader_charge_without_and_with_the_hole_e": [-0.39, -1.2], "species'_gain_of_bader_electrons_with_the_hole": 0.2, "correction_for_the_hole's_images_already_included_eV": 2.45}}, {"line": "C 1s", "atom": "C5", "which_is": "C in C2H5, bonded to 3 H and C", "atoms_like_it_with_itself": 1, "bond_lengths_ang": {"H": [1.09, 1.09, 1.11], "C": [1.53]}, "height_over_the_clean_face's_outermost_heavy_atom_ang": 2.0, "binding_energy_eV": {"r²SCAN": 290.51, "HSE06": 290.53, "PBEsol": 290.48}, "shifts": [{"from": "free GaEt3's C bonded to 3 H and C", "eV": {"r²SCAN": 0.19, "HSE06": 0.2, "PBEsol": 0.13}, "initial-state_part_in_r²SCAN_eV": 1.58, "final-state_part_in_r²SCAN_eV": -1.39}], "in_r²SCAN": {"bader_charge_without_and_with_the_hole_e": [0.0, -1.08], "species'_gain_of_bader_electrons_with_the_hole": 0.23, "correction_for_the_hole's_images_already_included_eV": 2.45}}, {"line": "C 1s", "atom": "C6", "which_is": "C in C4H10Ga, bonded to 3 H and C", "atoms_like_it_with_itself": 1, "bond_lengths_ang": {"H": [1.09, 1.09, 1.09], "C": [1.53]}, "height_over_the_clean_face's_outermost_heavy_atom_ang": 2.4, "binding_energy_eV": {"r²SCAN": 290.1, "HSE06": 290.1, "PBEsol": 290.08}, "shifts": [{"from": "free GaEt3's C bonded to 3 H and C", "eV": {"r²SCAN": -0.22, "HSE06": -0.24, "PBEsol": -0.26}, "initial-state_part_in_r²SCAN_eV": 0.92, "final-state_part_in_r²SCAN_eV": -1.14}], "in_r²SCAN": {"bader_charge_without_and_with_the_hole_e": [0.05, -1.08], "species'_gain_of_bader_electrons_with_the_hole": 0.12, "correction_for_the_hole's_images_already_included_eV": 2.56}}, {"line": "C 1s", "atom": "C7", "which_is": "C in C4H10Ga, bonded to 3 H and C", "atoms_like_it_with_itself": 1, "bond_lengths_ang": {"H": [1.09, 1.09, 1.09], "C": [1.53]}, "height_over_the_clean_face's_outermost_heavy_atom_ang": 3.0, "binding_energy_eV": {"r²SCAN": 290.74, "HSE06": 290.75, "PBEsol": 290.71}, "shifts": [{"from": "free GaEt3's C bonded to 3 H and C", "eV": {"r²SCAN": 0.42, "HSE06": 0.41, "PBEsol": 0.37}, "initial-state_part_in_r²SCAN_eV": 1.35, "final-state_part_in_r²SCAN_eV": -0.93}], "in_r²SCAN": {"bader_charge_without_and_with_the_hole_e": [0.04, -1.11], "species'_gain_of_bader_electrons_with_the_hole": 0.15, "correction_for_the_hole's_images_already_included_eV": 2.65}}, {"line": "Ga 2p3/2", "atom": "Ga8", "which_is": "surface Ga bonded to 3 O, and to C of the species", "atoms_like_it_with_itself": 1, "bond_lengths_ang": {"O": [1.87, 1.9, 1.9], "species C": [1.96]}, "height_over_the_clean_face's_outermost_heavy_atom_ang": 0.1, "binding_energy_eV": {"r²SCAN": 1122.64, "HSE06": 1122.69, "PBEsol": 1122.5}, "shifts": [{"from": "the substrate's own line", "eV": {"r²SCAN": -0.47, "HSE06": -0.53, "PBEsol": -0.39}, "initial-state_part_in_r²SCAN_eV": -0.25, "final-state_part_in_r²SCAN_eV": -0.22}], "in_r²SCAN": {"bader_charge_without_and_with_the_hole_e": [1.67, 2.02], "correction_for_the_hole's_images_already_included_eV": 2.28}}, {"line": "O 1s", "atom": "O9", "which_is": "surface O bonded to 2 Ga, and to Ga of the species", "atoms_like_it_with_itself": 1, "bond_lengths_ang": {"Ga": [1.87, 1.9], "species Ga": [1.92]}, "height_over_the_clean_face's_outermost_heavy_atom_ang": -0.1, "binding_energy_eV": {"r²SCAN": 536.34, "HSE06": 536.29, "PBEsol": 536.42}, "shifts": [{"from": "the substrate's own line", "eV": {"r²SCAN": 0.0, "HSE06": 0.0, "PBEsol": 0.0}, "initial-state_part_in_r²SCAN_eV": 0.07, "final-state_part_in_r²SCAN_eV": -0.07}], "in_r²SCAN": {"bader_charge_without_and_with_the_hole_e": [-1.3, -0.79], "correction_for_the_hole's_images_already_included_eV": 2.28}}, {"line": "O 1s", "atom": "O10", "which_is": "surface O bonded to 2 Ga, and to Ga of the species", "atoms_like_it_with_itself": 1, "bond_lengths_ang": {"Ga": [1.86, 1.87], "species Ga": [1.98]}, "height_over_the_clean_face's_outermost_heavy_atom_ang": 0.4, "binding_energy_eV": {"r²SCAN": 537.19, "HSE06": 537.18, "PBEsol": 537.26}, "shifts": [{"from": "the substrate's own line", "eV": {"r²SCAN": 0.85, "HSE06": 0.89, "PBEsol": 0.83}, "initial-state_part_in_r²SCAN_eV": 0.96, "final-state_part_in_r²SCAN_eV": -0.11}], "in_r²SCAN": {"bader_charge_without_and_with_the_hole_e": [-1.28, -0.78], "correction_for_the_hole's_images_already_included_eV": 2.27}}, {"line": "Ga 2p3/2", "atom": "Ga11", "which_is": "surface Ga bonded to 5 O", "atoms_like_it_with_itself": 1, "bond_lengths_ang": {"O": [1.85, 1.87, 1.94, 2.01, 2.13]}, "height_over_the_clean_face's_outermost_heavy_atom_ang": -1.7, "binding_energy_eV": {"r²SCAN": 1123.49, "HSE06": 1123.63, "PBEsol": 1123.25}, "shifts": [{"from": "the substrate's own line", "eV": {"r²SCAN": 0.39, "HSE06": 0.41, "PBEsol": 0.35}, "initial-state_part_in_r²SCAN_eV": 0.44, "final-state_part_in_r²SCAN_eV": -0.05}], "in_r²SCAN": {"bader_charge_without_and_with_the_hole_e": [1.94, 2.31], "correction_for_the_hole's_images_already_included_eV": 2.15}}], "agreement_of_the_functionals": {"shifts_whose_sign_they_agree_on": 8, "shifts_whose_sign_they_disagree_on": 0, "other_shifts_within_0.1_eV_of_zero_in_one_or_more": 4, "their_mean_span": "0.06 eV, or 20% of the shifts' mean size"}, "clean_face's_top_atoms'_binding_energies_in_r²SCAN_eV": ["O bonded to 2 Ga, 0.0 Å deep: 535.48", "Ga bonded to 3 O, 0.4 Å deep: 1123.61", "O bonded to 3 Ga, 0.0 Å deep: 536.66", "Ga bonded to 4 O, 0.4 Å deep: 1123.31", "Ga bonded to 6 O, 1.5 Å deep: 1123.10", "O bonded to 4 Ga, 1.7 Å deep: 536.50", "Ga bonded to 4 O, 1.5 Å deep: 1122.93", "O bonded to 3 Ga, 1.7 Å deep: 536.18"], "structure": {"about": "In Å, with z along the outward normal. The atoms with lines are numbered, and the rest of the species and the slab's nearest atoms follow.", "cell_ang": [[11.595, 0.0, 0.0], [-2.913, 11.854, 0.0], [0.0, 0.0, 22.0]], "atoms": ["Ga1 0.00 0.00 0.00", "C2 -3.27 -1.97 0.25", "C3 -0.56 1.52 1.11", "C4 0.47 -1.91 0.29", "C5 -4.78 -1.95 0.54", "C6 -2.05 1.85 0.95", "C7 1.18 -2.42 1.53", "Ga8 -2.86 -0.98 -1.39", "O9 -1.16 -0.14 -1.53", "O10 1.59 0.55 -1.06", "Ga11 -0.24 -0.16 -3.16", "H -5.12 -2.81 1.12", "H -5.09 -1.04 1.06", "H -5.41 -1.86 -0.37", "H -2.91 -2.99 0.12", "H -2.74 -1.54 1.11", "H 0.54 -2.31 2.41", "H 1.45 -3.47 1.45", "H 2.09 -1.85 1.72", "H 1.15 -2.04 -0.57", "H -0.49 -2.44 0.15", "H -2.24 2.26 -0.04", "H -2.69 0.98 1.11", "H -2.36 2.62 1.66", "H -0.32 1.29 2.15", "H 0.04 2.39 0.84", "O -1.35 -0.11 -4.64", "Ga 3.03 -0.24 -1.93", "Ga 1.51 2.25 -1.83", "O -4.24 0.25 -1.66", "O -2.86 -1.99 -3.00", "O 0.12 -2.06 -3.09", "O 0.13 1.81 -3.09", "Ga 0.06 -3.34 -1.75", "Ga 5.89 -3.38 -1.74", "O 1.32 0.02 -4.58", "O -1.49 -4.10 -1.55", "O -1.32 4.00 -1.51", "O 7.39 -4.35 -1.52", "O 1.60 -4.29 -1.57", "O 4.69 0.00 -1.48", "O 6.02 -2.09 -3.04", "O 2.87 1.76 -3.08", "Ga -4.18 2.06 -1.92", "O 2.79 -1.79 -2.93", "Ga -0.09 -0.13 -6.08", "O -4.28 3.80 -1.51", "O 4.26 -3.94 -1.46", "Ga 5.84 -0.15 -2.94", "O 1.50 3.97 -1.49"]}, "run_times": ["the ground state of a slab in VASP, in PBEsol and then r²SCAN and then HSE06, with its answer to a field (142 atoms): 3,651 s on 16 vCPUs (AMD EPYC).", "a core hole of a slab in VASP, in PBEsol and then r²SCAN and then HSE06, 11 runs (142 atoms): 1,306 to 2,769 s each on 16 vCPUs (AMD EPYC, Intel Xeon)."]}